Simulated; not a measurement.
{"molecule": "InBr", "what": "The cross section and rate for the ionisation of indium monobromide by electrons, with its polarisability, in the gas", "formula": "BrIn", "about": "Each species is calculated as one molecule in vacuum, in its lowest form found. Molecules are chosen to fill series, and some have never been made.", "series": ["The ions of MBr, in the gas", "The ions of InX, in the gas", "The ions of InHₙBr, in the gas", "The ions of InMeₙBr, in the gas", "The ions of InFₙBr, in the gas", "The ions of InClₙBr, in the gas", "The ions of InBrₙ, in the gas", "The ions of InBrIₙ, in the gas"], "method": {"structure": "The lowest form found of the neutral, a singlet, from starts that the learned potential OrbMol-v2 proposed. It was relaxed in ωB97X-D3(BJ), in PySCF.", "cross_section": "The binary-encounter-Bethe (BEB) model of Kim and Rudd (Phys. Rev. A 50, 3954), a formula with no fitted constant, on the binding and kinetic energies of Hartree–Fock orbitals from PySCF 2.15.1. Those are in def2-TZVP. The level with the largest share (95%) of the orbital that ωB97X-D3(BJ)'s ion lacks is moved to ωB97M-V's vertical ionisation energy, as is any that lies above that, and the others keep Hartree–Fock's energies, which are often too deep. The rates depend strongly on those levels, so they're rougher than the peak. It's the total over all the ions that a collision gives, but leaves out excitation followed by autoionisation. Orbitals of like energies are listed together. Atoms beyond Ne have that basis uncontracted, and SBKJC core potentials, after Huo and Kim (Chem. Phys. Lett. 319, 576). Ionisation from those cores is left out.", "on_G₀W₀'s_levels": "The same sum, on ωB97X-D3(BJ)'s orbitals in that basis, with their binding energies from PySCF's G₀W₀ (density-fitted, by analytic continuation), and with no level moved. Each estimates a band of the photoelectron spectrum, without spin–orbit coupling, though beyond about 20 eV a real band often breaks up into satellites. Levels that DFT puts deeper than 40 eV only keep DFT's energies, and are marked so. A level's make-up is Löwdin's, in the free atoms' orbitals.", "dipole_and_polarisability": "ωB97M-V without its VV10 term, in PySCF, with all electrons in x2c-TZVPPall and diffuse functions. The polarisability is the electronic part alone, from the dipole in small static fields."}, "checks_against_measurements": ["On 13 measured peak cross sections of main-group molecules (etchants, CO2 and halides of Si, Ga, Ge and Sn), BEB on Hartree–Fock's levels is off by a mean of 1.54 Å² (20.6%), and it misses the limits that were set beforehand (20% in values, 50% in their differences, and 85% of those with the right sign). Its mean signed error is -9.8%, and its largest is 3.71 Å². Its differences between related molecules are 38% off, and 10 of the 11 that are clearly not zero have the right sign. On those 13, BEB on G₀W₀'s levels is off by 22.7%, and misses the limits too. On 7 more (alcohols, oxides of nitrogen and C2H2), which are too few to judge, the two are off by 12.5% and 20.6%, or 16.1% and 19.5% with a rough value for SiMe4.", "The rates, and the cross sections away from the peak, aren't checked.", "On 240 measured photoelectron bands up to 20 eV, of 50 small closed-shell molecules with no metal (matched in order), G₀W₀ is off by a mean of 0.24 eV (1.6%) and at most 1.0 eV, which passes the limit of 3% that was set beforehand. On 58 measured first bands of closed shells, many with heavy atoms, G₀W₀ is off by a mean of 0.15 eV (1.3%) and at most 0.5 eV, which passes the limit of 3% that was set beforehand. Radicals' aren't checked.", "On 16 measured polarisabilities (of hydrides, halides, three metallocenes and OsO4), ωB97M-V is off by a mean of 0.31 Å³ (3.6%), which passes the limit of 6% that was set beforehand, as do its trends. It had no case like this one, so this counts as unchecked."], "vertical_ionisation_energy_eV": {"ωB97M-V": 9.21, "PBE0-D3(BJ)": 9.15, "r²SCAN-D4": 9.18, "B2GP-PLYP-D3(BJ)": 9.23, "CCSD(T)": 9.26}, "Hartree–Fock_orbitals_[binding_eV,kinetic_eV,electrons]": [[8.9, 18.1, 2, "moved to the ionisation energy"], [10.7, 17.2, 4], [13.2, 17.6, 2], [26.4, 31.4, 2], [28.3, 123.0, 8], [28.6, 104.2, 2], [97.8, 89.5, 6], [145.2, 59.8, 2]], "BEB_cross_section_Å²": {"10 eV": 0.174, "12 eV": 1.04, "15 eV": 2.67, "20 eV": 4.79, "30 eV": 6.96, "50 eV": 8.47, "70 eV": 8.54, "100 eV": 8.03, "200 eV": 6.21, "500 eV": 3.67, "1000 eV": 2.24}, "its_peak": {"eV": 61, "Å²": 8.59}, "BEB_rate_coefficient_for_Maxwellian_electrons_m³_per_s": {"kT = 2 eV": {"value": 4.8e-16, "with_the_methods'_highest_and_lowest_ionisation_energies": [4.7e-16, 4.9e-16]}, "kT = 3 eV": {"value": 3.3e-15, "with_the_methods'_highest_and_lowest_ionisation_energies": [3.3e-15, 3.4e-15]}, "kT = 5 eV": {"value": 1.8e-14, "with_the_methods'_highest_and_lowest_ionisation_energies": [1.8e-14, 1.8e-14]}, "kT = 10 eV": {"value": 7.6e-14, "with_the_methods'_highest_and_lowest_ionisation_energies": [7.6e-14, 7.7e-14]}}, "on_G₀W₀'s_levels": {"G₀W₀_levels_[binding_eV,kinetic_eV,electrons,make-up]": [[9.2, 19.9, 2, "44% Br 4p, 40% In 5s"], [10.1, 17.4, 4, "95% Br 4p"], [12.9, 18.2, 2, "52% In 5s, 43% Br 4p"], [22.9, 58.5, 2, "55% Br 4s, 38% In 4d"], [24.7, 75.7, 2, "61% In 4d, 35% Br 4s"], [25.1, 121.6, 8, "100% In 4d"], [85.5, 89.8, 6, "100% In 4p", "DFT's"], [128.6, 60.5, 2, "100% In 4s", "DFT's"]], "BEB_cross_section_Å²": {"10 eV": 0.169, "12 eV": 1.28, "15 eV": 3.01, "20 eV": 5.18, "30 eV": 7.56, "50 eV": 9.15, "70 eV": 9.21, "100 eV": 8.67, "200 eV": 6.73, "500 eV": 3.98, "1000 eV": 2.43}, "its_peak": {"eV": 60, "Å²": 9.27}, "BEB_rate_coefficient_for_Maxwellian_electrons_m³_per_s": {"kT = 2 eV": 5.6e-16, "kT = 3 eV": 3.8e-15, "kT = 5 eV": 2e-14, "kT = 10 eV": 8.3e-14}, "agreement": "Its first level, at 9.20 eV, is within 1% of ωB97M-V's vertical ionisation energy without its spin–orbit shift. Its peak is 8% above that on Hartree–Fock's levels, and its rate at kT = 3 eV is 14% above theirs."}, "in_ωB97M-V": {"dipole_moment_D": 3.42, "mean_polarisability_Å³": 10.0}, "atoms_in_ωB97X-D3(BJ)_Å": "In 0.000 0.000 0.000; Br -0.619 -2.135 1.209", "run_times": ["ωB97X-D3(BJ) relaxations of a neutral species, with its vibrations, and its single points in four functionals and with spin–orbit coupling, and its ions at that structure, its Hartree–Fock orbitals and its dipole in small fields, in PySCF (2 atoms): 128 s on 4 vCPUs (AMD EPYC).", "ωB97X-D3(BJ) single points of a neutral and its cation, with the neutral's Hartree–Fock orbitals and G0W0 levels, in PySCF (2 atoms): 15 s on 4 vCPUs (AMD EPYC)."]}